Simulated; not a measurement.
{"formula": "Ba6Pt3Au", "space_group": "P2_1/m", "property": "Bader charges", "method": {"name": "r²SCAN, with Bader's analysis of the density", "program": "our DFT code", "known_error": "In our tests on over 100 crystals, our DFT code's and VASP's mean charges of an element differed by 0.01 e in the median, and by about 0.3 e at most, in perchlorates, where our DFT code's match a calculation with all the electrons."}, "notes": ["Sites are numbered by element in the order of the structure's list, and are given only where an element's atoms differ by 0.05 e or more.", "A Bader charge is not an oxidation state: in a salt it's usually smaller, and in an alloy it also counts how the atoms share the space.", "Our own script averages the atoms' charges, and gives any maximum of the density on a bond between two like atoms of a non-metal or metalloid to those atoms.", "Electrons between the atoms, as in an electride, count as an atom's unless the density has a maximum there.", "The values leave out spin–orbit coupling."], "structure": {"cell": {"a": 13.021, "b": 4.619, "c": 13.23, "beta": 109}, "sites": [["Ba", "2e", 0.04, 0.25, 0.3949], ["Ba", "2e", 0.1038, 0.25, 0.9394], ["Ba", "2e", 0.3798, 0.25, 0.5397], ["Ba", "2e", 0.5748, 0.25, 0.9081], ["Ba", "2e", 0.7127, 0.25, 0.2434], ["Ba", "2e", 0.7739, 0.25, 0.7357], ["Pt", "2e", 0.0595, 0.25, 0.1662], ["Pt", "2e", 0.3423, 0.25, 0.9209], ["Pt", "2e", 0.8014, 0.25, 0.5019], ["Au", "2e", 0.4486, 0.25, 0.3036]], "relaxed_in": "r²SCAN", "starting_structure": "a calculated one from the Alexandria database"}, "values": {"mean_charges_e": {"Ba": 1.11, "Pt": -1.75, "Au": -1.41}, "charges_of_unlike_sites_e": {"Ba1": 1.04, "Ba2": 1.13, "Ba3": 1.14, "Ba4": 1.13, "Ba5": 1.09, "Ba6": 1.13, "Pt1": -1.72, "Pt2": -1.73, "Pt3": -1.8}, "mean_basin_volumes_Å3": {"Ba": 33.0, "Pt": 44.0, "Au": 46.0}}, "ground_state": {"method": "r²SCAN", "program": "our DFT code", "energy_above_hull_meV_per_atom": 18, "magnetic_order": "none"}, "run_times": {"this_property": ["Our DFT code, r²SCAN single point with Bader charges (20 atoms, 120 k-points): 53 s on 16 vCPUs (Intel Xeon)."]}}